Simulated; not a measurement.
{"material": "amorphous Zr₈₄Hf₁₀La₆ oxynitride with 8% N", "nominal_atomic_percent": {"Hf": 3.46, "La": 2.07, "N": 5.24, "O": 60.21, "Zr": 29.02}, "how_its_cells_were_made": "The learned potential PET-MAD-S 1.6 cooled 6 melts of about 100 atoms (starting temperature 3500 to 4200 K) at 81 to 760 K/ps, with its pressure corrected to DFT's, to 45% of their starting temperature, and then to 300 K in a few ps. VASP, in r²SCAN+rVV10 without spin, then relaxed each glass's atoms and volume at 0 K. Springs kept the hot anions from pairing. So fast a quench leaves more disorder than a real glass has, and the composition may really crystallise or unmix.", "cell": "Number 5 of 6. One cell's values scatter about the glass's.", "atoms_in_the_cell": {"Hf": 4, "La": 1, "N": 5, "O": 60, "Zr": 29}, "structure": {"method": "A learned potential's quench, last relaxed in r²SCAN+rVV10 by our DFT code.", "cubic_cell_side_angstrom": 10.957, "positions_angstrom": {"Hf": [[10.29, 2.77, 1.27], [7.33, 7.04, 4.01], [1.82, 2.42, 3.82], [7.01, 9.84, 7.23]], "La": [[6.93, 4.2, 0.28]], "N": [[10.55, 0.39, 9.31], [6.0, 5.88, 2.89], [1.59, 4.57, 3.73], [3.81, 9.2, 4.09], [0.51, 5.65, 10.54]], "O": [[6.52, 0.3, 8.55], [1.53, 10.44, 0.4], [9.65, 3.08, 8.09], [3.04, 4.45, 10.62], [0.3, 8.53, 7.95], [3.46, 5.9, 1.98], [0.44, 6.29, 5.51], [5.28, 8.87, 7.82], [3.92, 10.83, 9.81], [8.73, 0.5, 7.26], [4.34, 2.02, 0.12], [7.79, 5.06, 8.59], [1.22, 9.65, 3.28], [7.21, 2.74, 7.04], [9.27, 3.02, 10.54], [10.85, 2.08, 3.34], [0.02, 9.21, 5.52], [2.68, 8.08, 6.37], [3.88, 5.91, 5.11], [3.57, 8.41, 0.8], [4.97, 10.41, 1.88], [10.94, 8.19, 10.55], [6.61, 8.47, 2.62], [1.32, 2.76, 0.83], [5.98, 3.34, 2.39], [2.85, 0.88, 2.05], [8.91, 10.24, 3.92], [8.68, 5.76, 10.9], [8.52, 3.03, 2.25], [5.08, 3.77, 8.57], [6.07, 8.62, 10.88], [6.52, 10.81, 5.62], [8.57, 5.64, 3.0], [7.26, 5.63, 5.48], [5.61, 3.71, 5.02], [3.48, 3.06, 2.78], [0.07, 7.12, 2.65], [9.47, 4.06, 5.02], [8.31, 10.56, 10.46], [3.13, 7.43, 9.35], [5.12, 6.17, 7.52], [2.24, 5.46, 7.89], [8.68, 8.8, 7.31], [1.8, 10.56, 7.19], [10.44, 6.1, 8.01], [9.24, 7.49, 4.64], [9.2, 8.82, 1.5], [2.17, 3.22, 5.83], [5.33, 5.97, 10.73], [6.29, 8.32, 5.3], [9.94, 0.71, 1.38], [10.7, 4.7, 1.79], [7.85, 2.06, 4.64], [5.06, 1.03, 4.02], [4.39, 1.47, 7.06], [6.81, 2.23, 10.08], [0.09, 1.4, 6.43], [2.62, 2.01, 8.96], [7.14, 0.51, 2.14], [2.4, 0.8, 4.96]], "Zr": [[2.1, 5.25, 5.81], [5.86, 1.8, 5.72], [10.58, 5.38, 3.82], [5.64, 9.96, 3.88], [10.31, 8.88, 3.52], [10.48, 10.17, 10.95], [2.41, 1.26, 10.83], [7.49, 4.04, 3.77], [5.09, 7.09, 1.38], [9.66, 4.75, 9.29], [10.08, 7.55, 6.6], [2.92, 9.81, 2.09], [4.37, 4.75, 3.47], [3.92, 5.36, 9.15], [4.88, 1.6, 2.08], [6.52, 4.7, 7.17], [8.83, 1.05, 3.14], [9.32, 2.44, 6.27], [8.46, 1.3, 9.22], [7.32, 9.75, 1.04], [10.64, 10.52, 7.47], [1.11, 7.05, 9.09], [2.27, 1.54, 7.01], [4.55, 7.62, 6.2], [2.08, 9.71, 5.26], [5.04, 1.69, 9.12], [10.12, 6.74, 0.84], [4.42, 8.96, 9.75], [1.85, 4.8, 1.15]]}}, "density": {"method": "The volume that VASP's r²SCAN+rVV10 gave after the learned potential's quench.", "known_error": "It was 4% from the measured density (root mean square) in 45 oxide glasses and dense films.", "g_per_cm3": 5.72}, "thermal_conductivity": {"method": "Calculated by the harmonic theory of Allen and Feldman, in r²SCAN+rVV10 without spin, by our plane-wave PAW DFT code. That relaxed the cell's atoms again at its volume, to 0.003 eV/Å, and found its force constants by perturbation theory, at 500 eV and Γ. They were interpolated to 4×4×4 wavevectors, with the long-ranged forces of the Born charges. A mode's diffusivity sums its couplings to the others by the heat flux, and we gave that sum's delta function a Gaussian's standard deviation of 1.1 meV, which is four spacings of the lower half of the modes. The modes have Bose–Einstein statistics, and the structure is frozen at every temperature. Anharmonicity, the long free paths of sound waves, any electrons' heat and a film's interfaces are left out.", "known_error": "It usually reads low, and it failed its check on films. For about 55 bulk oxide glasses at room temperature, it gave a median 0.8 of the measured value, and 0.65 to 1.1 for eight in ten. About a quarter of those were measured as diffusivities, which we multiplied by our own heat capacities. For 19 oxide and nitride films the median was 0.8 too, but that range was 0.5 to 1.6, and it predicted the changes between one laboratory's films no better than assuming none. In–Zn and In–Ga–Zn oxides read 0.45 to 0.75, and no oxide of Hf or Zr could be checked. Other temperatures are nearly unchecked, and the cold values can be much lower still, as Si₃N₄'s was at 100 K.", "cautions": ["Some of these results are doubtful; see the notes after them."], "at_300_k_w_per_m_k": 0.944, "along_x_y_and_z_at_300_k_w_per_m_k": [0.942, 0.977, 0.914], "by_temperature_w_per_m_k": {"100 K": 0.458, "150 K": 0.647, "200 K": 0.782, "250 K": 0.877, "300 K": 0.944, "400 K": 1.03, "500 K": 1.07, "600 K": 1.1}, "notes_on_the_results": {"cautions": ["In this cell, some interpolated modes away from Γ are imaginary, and are left out."]}}, "dielectric_response": {"method": "Perturbation theory in r²SCAN+rVV10 by our DFT code, on a shifted 2×2×2 mesh, with the ions' part from the harmonic modes at Γ. One soft mode can dominate that part in a cell.", "known_error": "These weren't themselves checked against measurements. In 356 oxide cells both constants were a median 2% above those of a method in VASP, whose static constant erred by about 25% against measured oxides. That one was 1.6 to 1.8 times too high for five of nine films with much La or Zr, and only 0.4 to 0.6 of the four highest measured constants, those of Nb₂O₅, SrTa₂O₆, LaLuO₃ and a bismuth borate.", "electronic_dielectric_constant": 4.74, "static_dielectric_constant": 25.0, "mean_born_charges_e": {"Hf": 5.1, "La": 4.34, "N": -3.13, "O": -2.62, "Zr": 5.12}}, "notes_on_the_results": {"remarks": ["3 of the 6 melts showed Bragg peaks at first, and ended amorphous only when cooled again, faster."]}, "run_times": ["r²SCAN+rVV10 relaxation, perturbation theory with a field and Allen–Feldman sums in our DFT code (99 atoms): 713 s on 16 vCPUs (AMD EPYC)."]}